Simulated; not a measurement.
{"formula": "Zr2NbPt", "space_group": "Ama2", "property": "electric field gradients and quadrupole couplings", "method": {"name": "r²SCAN", "program": "dft", "known_error": "These runs use's own PAW data, which differ from the ground state's."}, "notes": ["The gradients are for atoms at rest. Vzz is the tensor's principal value of largest size. A coupling is the size of eQVzz/h, for the isotope's tabulated quadrupole moment Q (Stone, IAEA, INDC(NDS)-0833, 2021). A site's number counts its element's sites in the structure's order.", "Spin–orbit coupling is left out, which can move the gradients at and beside Pt. In our tests it moved some heavy elements' by next to nothing, and Bi's in Bi₂Se₃ by over half.", "We haven't compared a gradient at Pt with measurement, so the known error doesn't cover it."], "caution": "Some of these results are doubtful; see the notes after them.", "structure": {"cell": {"a": 5.373, "b": 7.546, "c": 7.536}, "sites": [["Zr", "4a", 0, 0, 0], ["Zr", "4b", 0.25, 0.1253, 0.3795], ["Nb", "4b", 0.25, 0.3776, 0.1284], ["Pt", "4b", 0.25, 0.2501, 0.7527]], "relaxed_in": "r²SCAN", "starting_structure": "a calculated one from the Open Quantum Materials Database"}, "values": {"sites": {"Zr1": {"Vzz_1e21_V_per_m2": 15.3, "asymmetry": 0.0, "isotope": "91Zr", "quadrupole_coupling_size_MHz": 65.0, "highest_NQR_line_MHz": 19.5}, "Zr2": {"Vzz_1e21_V_per_m2": 11.1, "asymmetry": 0.06, "isotope": "91Zr", "quadrupole_coupling_size_MHz": 47.4, "highest_NQR_line_MHz": 14.2}, "Nb": {"Vzz_1e21_V_per_m2": 10.6, "asymmetry": 0.16, "isotope": "93Nb", "quadrupole_coupling_size_MHz": 82.4, "highest_NQR_line_MHz": 13.7}, "Pt": {"Vzz_1e21_V_per_m2": -2.99, "asymmetry": 0.11, "Vzz_axis": "at 20° to its shortest bond (to Nb)"}}}, "ground_state": {"method": "r²SCAN", "program": "dft", "energy_above_hull_meV_per_atom": 60, "magnetic_order": "none"}, "notes_on_the_results": {"notes": ["Among the atoms of Pt, Vzz lies along 2 different directions.", "By Löwdin's projections in the DFT code, Pt's d orbitals hold 8.80 electrons, and dxy + dx²−y² − (dxz + dyz)/2 − dz² is +0.01, with z along the axis of Vzz. These counts move charge from anions to cations, so they compare only between sites with like neighbours, and to about 0.03 electron. A positive imbalance makes Vzz more positive, but uneven p orbitals, which aren't counted, often outweigh it.", "The gradient at Pt is what is left of large parts that cancel.", "At Zr1, Zr2 and Nb, a coarser mesh of k-points may change the gradient by up to a quarter, or by 0.04 × 10²¹ V/m² where it is small."]}, "run_times": {"this_property": ["r²SCAN single point with electric field gradients (8 atoms, 2,560 k-points): 66 s on 4 vCPUs (AMD EPYC).", "r²SCAN single point with electric field gradients on a coarser k-mesh as a check (8 atoms, 1,152 k-points): 72 s on 4 vCPUs (Intel Xeon).", "r²SCAN single point (8 atoms, 600 k-points): 69 s on 4 vCPUs (Intel Xeon).", "Together these used 14 vCPU-minutes."]}}